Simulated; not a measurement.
{"material": "amorphous Al₁O₀.₆N₀.₆ on 4H-SiC", "family": "amorphous insulators on GaN and silicon carbide", "design": {"channel": "4H-SiC", "host": "Al", "guest": null, "share": 0.1, "nitrogen": 0.5}, "what": "one cell of amorphous Al₁O₀.₆N₀.₆", "formula": "Al60N36O36", "method": "Quenched from the melt with the learned potential PET-MAD, which also gave the vibrations, and relaxed with its cell in r²SCAN (our DFT code). The gap with vibrations is from one snapshot, so its difference from the gap at rest is noisy. A gap is at Γ. It passes over one filled level for every 20 anions, and up to as many empty ones that are spread over fewer than ten atoms. Our DFT code is version 0.2.0, and VASP is version 6.6.1, in our patched build r10. PET-MAD gives forces in two ways, as the gradient of its energy and by a quicker direct prediction, which needn't agree with it. This cell was quenched with the gradient, and the glasses in the method's own check against measurements with the direct forces. The optical permittivity is from r²SCAN in VASP.", "check_against_measurements": {"summary": "Barriers for holes were compared with 18 photoemission values from three groups, mostly of simple oxides on GaN. A change of insulator within one group's values was 0.63 eV off, against 1.03 eV for predicting no change, but among the metal oxides alone it was hardly better than predicting no change. Barriers for electrons failed the same check (1.6 eV off, no better than no change), and oxynitrides, the interface's own dipole and the other properties are unchecked.", "properties": {"barrier for holes": {"bar": "missed, with an error in a change of 0.63 eV, where 0.5 was allowed and predicting no change gives 1.03", "least_change_taken_as_resolved": "0.65 eV"}}, "failed": {"barrier for electrons": "an error in a change of 1.63 eV, against a bar of 0.50 and 1.60 for predicting no change"}}, "known_limit": "Against 12 measured cases on GaN and SiC, ten of this method's conduction edges were within about 0.8 eV, as often high as low. MgO's was about 3 eV too low, and that of an oxide of Al and Ti 1.5 eV too high. So a change in the barrier for electrons between insulators was no better than predicting none.", "caveats": ["By our own rule, a cell is partly crystallised if its cations' strongest Bragg peak is over half a perfect crystal's. Glassy ones have 0.15 to 0.4 of it, and some lie between.", "The hybrid's gaps of these glasses can miss those of real films by about 2 eV either way. Silica's is 9.9 eV against a measured 8.9 (Afanas'ev and Stesmans, 2000), and MgO's barriers on GaN are 2.3 eV for holes and 0.1 for electrons, against a measured 1.2 and 2.8 (Supardan and colleagues, 2019)."], "quench_ps": 14.1, "partly_crystallised": false, "density_g_cm3": 3.03, "optical_permittivity_zz": 3.481, "gap_ev": {"r2scan": 3.645, "hse06": 4.477, "dielectric_dependent_pbe0": 5.529, "dielectric_dependent_pbe0_with_vibrations": 5.263}, "cations": {"Al": {"anions_around": 4.2, "median_bond_angstrom": 1.861}}, "largest_force_left_ev_angstrom": 0.03, "structure_from_learned_potential": {"lattice_angstrom": [[11.402, 0.0, 0.0], [0.0, 11.402, 0.0], [0.0, 0.0, 11.402]], "sites_fractional": [["Al", 0.5675, 0.4898, 0.8337], ["O", 0.352, 0.2887, 0.4957], ["Al", 0.8674, 0.2782, 0.5833], ["Al", 0.9437, 0.7805, 0.794], ["N", 0.6683, 0.5962, 0.5559], ["O", 0.585, 0.1511, 0.8541], ["Al", 0.0931, 0.4889, 0.677], ["N", 0.0557, 0.8747, 0.119], ["N", 0.247, 0.6671, 0.2137], ["O", 0.9534, 0.3141, 0.4375], ["Al", 0.2862, 0.458, 0.1335], ["Al", 0.5634, 0.072, 0.9941], ["Al", 0.0802, 0.5797, 0.9395], ["O", 0.4881, 0.9211, 0.338], ["O", 0.9542, 0.6857, 0.2925], ["O", 0.8262, 0.0576, 0.9002], ["Al", 0.4392, 0.1598, 0.5074], ["Al", 0.5487, 0.7863, 0.2945], ["N", 0.5475, 0.3666, 0.9372], ["N", 0.5622, 0.0589, 0.5403], ["Al", 0.1973, 0.3888, 0.8768], ["Al", 0.9735, 0.2958, 0.8447], ["Al", 0.2879, 0.2839, 0.639], ["N", 0.455, 0.0545, 0.1105], ["Al", 0.4077, 0.6507, 0.2018], ["Al", 0.9811, 0.7637, 0.0227], ["Al", 0.9927, 0.5536, 0.2089], ["N", 0.3348, 0.0221, 0.508], ["O", 0.6533, 0.4143, 0.1355], ["O", 0.683, 0.1617, 0.0497], ["Al", 0.7679, 0.93, 0.9909], ["Al", 0.974, 0.9618, 0.2306], ["N", 0.71, 0.5436, 0.8906], ["N", 0.3735, 0.311, 0.15], ["Al", 0.5077, 0.8476, 0.8416], ["N", 0.1346, 0.3453, 0.5959], ["N", 0.2233, 0.1344, 0.7052], ["N", 0.8038, 0.1542, 0.4943], ["N", 0.006, 0.5496, 0.557], ["Al", 0.1692, 0.972, 0.0579], ["N", 0.2444, 0.6774, 0.4676], ["O", 0.8588, 0.7, 0.4803], ["N", 0.821, 0.973, 0.1437], ["O", 0.1513, 0.9302, 0.3187], ["N", 0.0744, 0.0655, 0.5168], ["Al", 0.5004, 0.3998, 0.087], ["Al", 0.1885, 0.7238, 0.606], ["Al", 0.7356, 0.4237, 0.2684], ["O", 0.4491, 0.1959, 0.6797], ["O", 0.2124, 0.5944, 0.6998], ["Al", 0.8814, 0.8478, 0.5321], ["Al", 0.2178, 0.8315, 0.8503], ["Al", 0.2165, 0.1349, 0.8632], ["N", 0.9468, 0.1955, 0.7118], ["Al", 0.7375, 0.1884, 0.905], ["Al", 0.7575, 0.9431, 0.2908], ["Al", 0.8422, 0.5795, 0.5923], ["O", 0.7846, 0.2641, 0.2563], ["N", 0.3693, 0.7879, 0.9201], ["Al", 0.4593, 0.2826, 0.8208], ["O", 0.7001, 0.8014, 0.3016], ["Al", 0.4027, 0.6689, 0.4879], ["N", 0.0821, 0.7419, 0.8804], ["O", 0.1899, 0.9839, 0.9056], ["N", 0.9817, 0.1289, 0.2653], ["Al", 0.9408, 0.0863, 0.4224], ["Al", 0.0215, 0.6629, 0.4416], ["O", 0.0509, 0.7925, 0.5335], ["O", 0.1967, 0.1218, 0.0933], ["N", 0.811, 0.4169, 0.6464], ["Al", 0.6565, 0.433, 0.5921], ["Al", 0.0888, 0.1843, 0.629], ["O", 0.6183, 0.7605, 0.767], ["Al", 0.4689, 0.9367, 0.4911], ["Al", 0.6024, 0.5483, 0.4117], ["N", 0.2148, 0.8657, 0.687], ["N", 0.03, 0.4561, 0.8243], ["O", 0.2854, 0.8946, 0.1207], ["O", 0.8877, 0.447, 0.246], ["O", 0.1175, 0.2524, 0.901], ["O", 0.4269, 0.5488, 0.5762], ["Al", 0.2314, 0.5795, 0.3447], ["Al", 0.124, 0.1901, 0.2129], ["N", 0.8435, 0.802, 0.9296], ["Al", 0.6917, 0.2167, 0.3876], ["N", 0.6681, 0.077, 0.2968], ["Al", 0.3102, 0.9995, 0.667], ["Al", 0.3436, 0.2912, 0.3279], ["N", 0.5953, 0.9183, 0.9628], ["Al", 0.8055, 0.6929, 0.3331], ["Al", 0.0801, 0.9309, 0.6136], ["Al", 0.6311, 0.7457, 0.6092], ["O", 0.4642, 0.183, 0.3475], ["Al", 0.9428, 0.3008, 0.2754], ["N", 0.2243, 0.509, 0.98], ["O", 0.4402, 0.5785, 0.8261], ["Al", 0.5122, 0.0613, 0.2634], ["Al", 0.3615, 0.6155, 0.9575], ["O", 0.2945, 0.4439, 0.3037], ["Al", 0.2036, 0.0429, 0.4128], ["Al", 0.7141, 0.0288, 0.5502], ["Al", 0.3569, 0.521, 0.7063], ["O", 0.0779, 0.3342, 0.1984], ["N", 0.6493, 0.3798, 0.4217], ["N", 0.4863, 0.647, 0.3494], ["O", 0.0837, 0.5247, 0.3487], ["Al", 0.1877, 0.8166, 0.215], ["Al", 0.058, 0.4211, 0.472], ["O", 0.4518, 0.9639, 0.7442], ["Al", 0.7669, 0.1266, 0.1748], ["N", 0.8892, 0.9331, 0.3863], ["O", 0.7239, 0.8683, 0.5565], ["O", 0.5625, 0.3983, 0.7089], ["O", 0.2288, 0.1757, 0.3259], ["N", 0.4265, 0.5428, 0.0904], ["Al", 0.3495, 0.1723, 0.0769], ["N", 0.8574, 0.6514, 0.7385], ["O", 0.4892, 0.7771, 0.1546], ["N", 0.9358, 0.9133, 0.6873], ["Al", 0.7436, 0.696, 0.85], ["O", 0.7198, 0.0589, 0.703], ["O", 0.3545, 0.1856, 0.9197], ["Al", 0.706, 0.4114, 0.9865], ["Al", 0.5579, 0.0816, 0.7093], ["Al", 0.4298, 0.8842, 0.06], ["O", 0.4902, 0.7923, 0.5474], ["N", 0.3188, 0.3753, 0.7689], ["Al", 0.8433, 0.4847, 0.7999], ["Al", 0.8694, 0.0495, 0.7494], ["N", 0.9875, 0.6083, 0.0636], ["N", 0.8237, 0.3253, 0.9072], ["O", 0.7142, 0.5756, 0.3043]]}, "structure_after_r2scan": {"lattice_angstrom": [[11.556, -0.032, -0.183], [-0.032, 11.169, 0.134], [-0.183, 0.134, 11.466]], "sites_fractional": [["Al", 0.5657, 0.4922, 0.8346], ["O", 0.3512, 0.293, 0.4927], ["Al", 0.8681, 0.2751, 0.5826], ["Al", 0.9436, 0.7783, 0.7942], ["N", 0.6688, 0.5938, 0.5543], ["O", 0.5844, 0.1541, 0.8497], ["Al", 0.0913, 0.4881, 0.6769], ["N", 0.052, 0.8785, 0.1205], ["N", 0.2478, 0.6684, 0.2125], ["O", 0.9546, 0.3087, 0.438], ["Al", 0.2887, 0.4616, 0.1325], ["Al", 0.5626, 0.0739, 0.9918], ["Al", 0.0815, 0.5774, 0.9407], ["O", 0.4846, 0.9227, 0.3414], ["O", 0.949, 0.6845, 0.2913], ["O", 0.8324, 0.0562, 0.9004], ["Al", 0.4387, 0.1635, 0.5069], ["Al", 0.5462, 0.7882, 0.2992], ["N", 0.5446, 0.3665, 0.9398], ["N", 0.5631, 0.0619, 0.5421], ["Al", 0.1999, 0.389, 0.8753], ["Al", 0.9769, 0.2939, 0.844], ["Al", 0.2918, 0.2853, 0.637], ["N", 0.4573, 0.0538, 0.1078], ["Al", 0.406, 0.6515, 0.2053], ["Al", 0.984, 0.7629, 0.0221], ["Al", 0.9935, 0.5508, 0.2096], ["N", 0.3361, 0.0236, 0.5096], ["O", 0.6538, 0.4121, 0.1344], ["O", 0.6854, 0.1649, 0.0416], ["Al", 0.7686, 0.9281, 0.9909], ["Al", 0.9665, 0.963, 0.2268], ["N", 0.7094, 0.5405, 0.891], ["N", 0.3726, 0.3121, 0.1488], ["Al", 0.51, 0.8463, 0.8442], ["N", 0.1385, 0.3471, 0.5963], ["N", 0.2264, 0.1339, 0.7022], ["N", 0.8064, 0.1481, 0.4944], ["N", 0.9991, 0.5441, 0.5558], ["Al", 0.1621, 0.9764, 0.0556], ["N", 0.2521, 0.679, 0.4671], ["O", 0.8567, 0.6995, 0.4789], ["N", 0.8161, 0.9737, 0.1451], ["O", 0.16, 0.9276, 0.3224], ["N", 0.0766, 0.0662, 0.5157], ["Al", 0.4998, 0.4011, 0.087], ["Al", 0.1931, 0.7259, 0.6001], ["Al", 0.7362, 0.4229, 0.2676], ["O", 0.4468, 0.1979, 0.6766], ["O", 0.2096, 0.5962, 0.6985], ["Al", 0.8796, 0.8483, 0.5304], ["Al", 0.2159, 0.8321, 0.8508], ["Al", 0.22, 0.1344, 0.8579], ["N", 0.9525, 0.1942, 0.7111], ["Al", 0.7398, 0.1845, 0.8966], ["Al", 0.7559, 0.9444, 0.2922], ["Al", 0.8408, 0.5762, 0.593], ["O", 0.7855, 0.2622, 0.258], ["N", 0.3699, 0.7918, 0.9215], ["Al", 0.4618, 0.2824, 0.8197], ["O", 0.6957, 0.8024, 0.3048], ["Al", 0.4074, 0.6652, 0.4904], ["N", 0.0813, 0.7431, 0.8827], ["O", 0.1841, 0.9848, 0.9044], ["N", 0.9834, 0.1297, 0.264], ["Al", 0.9429, 0.0868, 0.4208], ["Al", 0.0135, 0.6613, 0.4411], ["O", 0.0529, 0.7892, 0.5335], ["O", 0.1954, 0.1259, 0.0953], ["N", 0.8091, 0.4113, 0.6475], ["Al", 0.6552, 0.4288, 0.5959], ["Al", 0.0914, 0.1854, 0.6278], ["O", 0.6188, 0.7592, 0.7676], ["Al", 0.4674, 0.9381, 0.4923], ["Al", 0.607, 0.5454, 0.4092], ["N", 0.2153, 0.8652, 0.6875], ["N", 0.0354, 0.4543, 0.8244], ["O", 0.2801, 0.8979, 0.1163], ["O", 0.8858, 0.4487, 0.2496], ["O", 0.1218, 0.2485, 0.8983], ["O", 0.4275, 0.5494, 0.5885], ["Al", 0.2309, 0.5814, 0.3452], ["Al", 0.1224, 0.1945, 0.2111], ["N", 0.8459, 0.801, 0.9285], ["Al", 0.6939, 0.2136, 0.3878], ["N", 0.6646, 0.0784, 0.2934], ["Al", 0.3122, 0.9992, 0.6662], ["Al", 0.3419, 0.2924, 0.3257], ["N", 0.6006, 0.92, 0.9601], ["Al", 0.8038, 0.694, 0.331], ["Al", 0.0797, 0.9297, 0.6142], ["Al", 0.6321, 0.7435, 0.6113], ["O", 0.4593, 0.1822, 0.3471], ["Al", 0.9422, 0.2994, 0.2745], ["N", 0.228, 0.5102, 0.9782], ["O", 0.4394, 0.5822, 0.8295], ["Al", 0.5094, 0.0631, 0.2633], ["Al", 0.3634, 0.6181, 0.9585], ["O", 0.2937, 0.4462, 0.2994], ["Al", 0.204, 0.0433, 0.4145], ["Al", 0.7128, 0.0295, 0.5577], ["Al", 0.3519, 0.5252, 0.7115], ["O", 0.0718, 0.341, 0.1975], ["N", 0.6513, 0.3759, 0.4213], ["N", 0.4865, 0.6437, 0.353], ["O", 0.0849, 0.5272, 0.3528], ["Al", 0.1888, 0.8201, 0.2164], ["Al", 0.0572, 0.4193, 0.4729], ["O", 0.4538, 0.9629, 0.7431], ["Al", 0.76, 0.1286, 0.1722], ["N", 0.89, 0.9321, 0.3836], ["O", 0.7257, 0.8681, 0.5596], ["O", 0.5673, 0.395, 0.7148], ["O", 0.2254, 0.1796, 0.3263], ["N", 0.4283, 0.5466, 0.0935], ["Al", 0.3479, 0.1722, 0.0758], ["N", 0.8552, 0.6484, 0.7391], ["O", 0.4856, 0.7814, 0.1593], ["N", 0.9368, 0.9127, 0.6843], ["Al", 0.746, 0.6946, 0.8496], ["O", 0.7217, 0.0667, 0.7074], ["O", 0.3566, 0.1802, 0.9193], ["Al", 0.7035, 0.4041, 0.9869], ["Al", 0.5572, 0.0837, 0.7081], ["Al", 0.4215, 0.8857, 0.0606], ["O", 0.4931, 0.7914, 0.5488], ["N", 0.3201, 0.3743, 0.7707], ["Al", 0.8358, 0.4783, 0.8022], ["Al", 0.873, 0.0486, 0.7505], ["N", 0.993, 0.6042, 0.0636], ["N", 0.8256, 0.3248, 0.9031], ["O", 0.7125, 0.5752, 0.3024]]}, "run_times": ["r²SCAN and HSE06 on the channel's crystal in our DFT code (8 atoms): 8 s on 16 vCPUs (Intel Xeon).", "melt and quench of the insulator on the channel with PET-MAD, 10 runs (303 atoms): 832 to 2,089 s each on 16 vCPUs (AMD EPYC, Intel Xeon).", "r²SCAN relaxation of the stack in our DFT code, 10 runs (399 atoms): 154 to 648 s each on 16 vCPUs (AMD EPYC, Intel Xeon).", "melt, quench and vibrations of the glass with PET-MAD, on its energy's gradient, 6 runs (132 atoms): 3,663 to 5,017 s each on 4 vCPUs (Intel Xeon).", "r²SCAN relaxation of the glass in our DFT code, 6 runs (132 atoms): 74 to 415 s each on 16 vCPUs (AMD EPYC, Intel Xeon).", "levels of the glass in our DFT code, once with HSE06 and twice with dielectric-dependent PBE0, 6 runs (132 atoms): 124 to 283 s each on 16 vCPUs (AMD EPYC)."]}